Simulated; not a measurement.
{"formula": "Ca2Ni3PtP4", "space_group": "P-4m2", "property": "plasma frequency and Fermi velocity", "method": {"name": "r²SCAN", "program": "The DFT code and BoltzTraP2 26.3.1", "known_error": "In our tests on 28 metals, its plasma frequencies missed the measured ones by 13% in the median and were mostly too high, most of all in the magnets Fe and FeSn, at 1.7 and 2.6 times the measured."}, "notes": ["BoltzTraP2 interpolated the bands from 324 irreducible k-points. The sums over the Fermi surface are at 300 K, without spin–orbit coupling. The plasma frequency is Drude's, unscreened. All electrons are taken to have one mean free path λ, which isn't calculated. Correlations that make electrons heavier are left out."], "structure": {"cell": {"a": 4.004, "c": 9.327}, "sites": [["Ca", "2g", 0, 0.5, 0.2595], ["Ni", "1a", 0, 0, 0], ["Ni", "2g", 0, 0.5, 0.6144], ["Pt", "1b", 0.5, 0.5, 0], ["P", "1c", 0.5, 0.5, 0.5], ["P", "1d", 0, 0, 0.5], ["P", "2g", 0, 0.5, 0.8559]], "relaxed_in": "r²SCAN", "starting_structure": "a calculated one from the Alexandria database"}, "values": {"plasma_frequency_eV": 3.59, "rms_fermi_velocity_1e5_m_per_s": 3.73, "resistivity_times_mean_free_path_1e-16_ohm_m2": 16.8, "lowest_plasma_frequency_eV": 3.08, "highest_plasma_frequency_eV": 3.82, "resistivity_times_mean_free_path_along_best_axis_1e-16_ohm_m2": 14.5, "resistivity_times_mean_free_path_along_worst_axis_1e-16_ohm_m2": 25.0}, "ground_state": {"method": "r²SCAN", "program": "dft", "energy_above_hull_meV_per_atom": 90, "magnetic_order": "none"}, "notes_on_the_results": {"notes": ["The plasma frequency is 3.82 eV in the ab plane and 3.08 along c, with a root mean square of 3.59. On their own k-mesh, these sums have 0.53 states per eV and atom at the Fermi level.", "The resistivity times λ is 14.5 × 10⁻¹⁶ Ω m² in the ab plane and 25.0 along c, with a harmonic mean of 16.8."]}, "run_times": {"this_property": ["r²SCAN single point with band energies (10 atoms, 294 k-points, bands at 60 k-points): 28 s on 4 vCPUs (AMD EPYC).", "r²SCAN single point with band energies, 4 runs (10 atoms, 294 k-points): from 13 s (bands at 324 k-points) to 18 s (bands at 320 k-points) on 16 vCPUs (AMD EPYC), summing to 62 s.", "BoltzTraP2, band interpolation and Boltzmann transport, 3 runs (10 atoms, 6 bands): from 10 s (324 irreducible k-points) to 18 s (60 irreducible k-points) on 4 vCPUs (Intel Xeon), summing to 40 s.", "Together these used 21 vCPU-minutes."]}}